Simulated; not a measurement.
{"formula": "Fe17InO24", "space_group": "Imm2", "property": "orbital make-up of the electronic states", "method": {"name": "r²SCAN+U (U = 2.5 eV on Fe), with Löwdin's projections of the states", "program": "our DFT code", "known_error": "In our tests on eleven compounds of Cr to Ni, VASP's U, which acts on other orbitals than our DFT code's, gave the d states 1 to 9 points more of the valence edge, in one made the lowest empty state another band's, and moved the d states' centre up by up to 0.4 eV and the anion's p down by up to 0.6 in the five where those were compared, while another choice of orbitals often changes a share by 10 to 60% of itself."}, "notes": ["Our DFT code projects the states on free atoms' orbitals, made orthogonal by Löwdin's method, and our own script averages over energy, so counts and shares are approximate.", "A shell's centre is the mean energy of the middle 80% of its filled states, over all its element's atoms, and its marks are the means around their 10% and 90% points. Its count includes its share of the bonds, so a formally empty shell has one too.", "What a shell has below the lowest energy that is counted, as in the 2s bands of N, O and F, is left out, so its count can be short.", "Energies are from the valence-band top, and states are counted down to −12 eV, or −17 for In 5s. A shell may have gaps between its marks, so its centre is a mean and needn't be a level. Weight in a distant band can pull a mark far out, and the centre too.", "The U lowers the filled states of the shell that it acts on and raises the empty ones, so these figures depend on its size.", "The shares of the highest filled and the lowest empty state are means over any states that are degenerate with them. Those within 0.3 eV can differ, since a flatter band nearby can outweigh that state.", "The rest of the states lies in shells that aren't named, such as most elements' outer s, or in no orbital, as between the atoms. Most metals' empty p shells aren't projected on, so their neighbours' counts and shares take in part of that weight.", "These states are calculated without spin–orbit coupling, which would split In 5p.", "The remaining notes are on the crystal's structure and ground state.", "In our tests on oxides, the gap in r²SCAN with a U missed measured ones by 0.5 eV on average, and was about as often too wide as too narrow.", "r²SCAN+U can choose the wrong magnetic order, or give one to a crystal that really has none."], "caution": "The crystal's structure or ground state is in some doubt; see the notes after the results.", "structure": {"cell": {"a": 5.96, "b": 18.01, "c": 8.545}, "sites": [["Fe", "2a", 0, 0, 0], ["Fe", "4c", 0.2477, 0, 0.378], ["Fe", "4d", 0, 0.0852, 0.6315], ["Fe", "4d", 0, 0.1657, 0.2606], ["Fe", "4d", 0, 0.2514, 0.6228], ["Fe", "4d", 0, 0.3323, 0.0009], ["Fe", "4d", 0, 0.4162, 0.6378], ["Fe", "8e", 0.2471, 0.1692, 0.8824], ["In", "2b", 0, 0.5, 0.2654], ["O", "4c", 0.2239, 0, 0.623], ["O", "4c", 0.2668, 0, 0.1261], ["O", "4d", 0, 0.0818, 0.39], ["O", "4d", 0, 0.0834, 0.8676], ["O", "4d", 0, 0.2485, 0.3921], ["O", "4d", 0, 0.2467, 0.8713], ["O", "4d", 0, 0.4062, 0.4011], ["O", "4d", 0, 0.4176, 0.8716], ["O", "8e", 0.2366, 0.1671, 0.6294], ["O", "8e", 0.2346, 0.3331, 0.6353]], "relaxed_in": "r²SCAN+U (U = 2.5 eV on Fe)", "starting_structure": "a calculated one from the Materials Project"}, "values": {"filled_shells": {"Fe 3d": {"electrons_per_atom": 5.9, "centre_eV": -5.79, "lower_mark_eV": -8.3, "upper_mark_eV": -1.7}, "In 5s": {"electrons_per_atom": 0.5, "centre_eV": -6.87, "lower_mark_eV": -8.7, "upper_mark_eV": -3.8}, "In 5p": {"electrons_per_atom": 0.8, "centre_eV": -5.38, "lower_mark_eV": -7.6, "upper_mark_eV": -2.8}, "O 2p": {"electrons_per_atom": 5.2, "centre_eV": -4.55, "lower_mark_eV": -7.4, "upper_mark_eV": -2.3}}, "shares_within_0.3_eV_of_the_valence_band_top_percent": {"Fe 3d": 90, "O 2p": 9, "the rest": 1}, "shares_within_0.3_eV_of_the_conduction_band_bottom_percent": {"Fe 3d": 92, "O 2p": 5, "In 5s": 1, "the rest": 2}, "shares_of_the_highest_filled_state_percent": {"Fe 3d": 84, "O 2p": 15, "the rest": 1}, "shares_of_the_lowest_empty_state_percent": {"Fe 3d": 93, "O 2p": 2, "In 5s": 1, "the rest": 3}, "other_spins_edge_below_the_valence_band_top_eV": 0.91, "other_spins_edge_above_the_conduction_band_bottom_eV": 0.71, "top_and_bottom_have_opposite_spins": false}, "ground_state": {"method": "r²SCAN+U", "program": "our DFT code", "energy_above_hull_meV_per_atom": 8, "magnetic_order": "ferrimagnetic"}, "notes_on_the_results": {"notes": ["The remaining notes are on the crystal's structure and ground state.", "The lowest calculated mixture of competing phases rests on the fitted energy of Fe, with which that metal's compounds are usually off by 0.1 eV for each of its atoms, and seldom by over 0.3. Alloys and other metal-rich compounds of Fe are left out in r²SCAN+U, and one of them might lower the mixture.", "The electrons with a U may settle in several states, and this is the lowest that a search found in this cell."]}, "run_times": {"this_property": ["Our DFT code, r²SCAN+U single point with density of states (42 atoms, 5×5×5 k-mesh, 10×10×10 k-mesh for the density of states, spin-polarised): 16 min on 16 vCPUs (AMD EPYC)."]}}